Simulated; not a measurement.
{"formula": "RbI", "space_group": "Pm-3m", "property": "effective masses", "method": {"name": "r²SCAN+rVV10 without spin–orbit coupling or phonons, as the bare bands' conductivity masses, averaged over each edge's carriers at 300 K", "program": "The DFT code and BoltzTraP2 26.3.1", "known_error": "In our tests against HSE06 with spin–orbit coupling, r²SCAN's mean masses were 8% off for the electrons of 12 semiconductors and 13% off for the holes of nine, which were mostly too light."}, "notes": ["The distance to the next band is the least at one k-point, among the states within 0.1 eV of the edge.", "Spin–orbit coupling on its heavy atoms can change the masses markedly.", "The remaining notes are on the crystal's structure and ground state.", "The gap of a halide in r²SCAN+rVV10 is typically 25 to 35% too narrow, by our tests."], "structure": {"cell": {"a": 4.368}, "sites": [["Rb", "1a", 0, 0, 0], ["I", "1b", 0.5, 0.5, 0.5]], "relaxed_in": "r²SCAN+rVV10", "starting_structure": "a calculated one from the Materials Project"}, "values": {"electron_mass_mₑ": 0.3, "electron_density_of_states_mass_mₑ": 0.29, "effective_density_of_conduction_states_at_300_K_per_cm3": 4e+18, "conduction_bottom_at": "Γ", "distance_to_the_next_conduction_band_eV": 0.73, "hole_mass_mₑ": 0.94, "hole_density_of_states_mass_mₑ": 3.1, "effective_density_of_valence_states_at_300_K_per_cm3": 1.3e+20, "valence_top_at": "M", "distance_to_the_next_valence_band_eV": 1.02}, "measured": ["Measured on RbI (Fm-3m): electron mass 0.72 m_e (polaron mass, low temperature, cyclotron resonance).", "Measured on RbI (Fm-3m): electron mass 0.72 m_e (polaron mass, cyclotron resonance).", "Measured on RbI (phase not stated): electron mass 0.72 m_e (polaron mass, at 5 K or lower, cyclotron resonance)."], "ground_state": {"method": "r²SCAN+rVV10", "program": "dft", "energy_above_hull_meV_per_atom": 0, "magnetic_order": "none"}, "run_times": {"this_property": ["r²SCAN+rVV10 single point with band energies, 6 runs (2 atoms, 108 k-points): from 5 s (bands at 40 k-points) to 8 s (bands at 320 k-points) on 4 vCPUs, summing to 41 s.", "BoltzTraP2, band interpolation and Boltzmann transport (2 atoms, 4 bands, 514 irreducible k-points): 28 s on 4 vCPUs (AMD EPYC).", "Together these used 4.6 vCPU-minutes."]}}